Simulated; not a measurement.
{"formula": "K2IrBr6", "space_group": "C2/m", "property": "magnetic ordering temperature, exchange couplings and magnons", "method": {"name": "r²SCAN linear response, with a classical Monte Carlo", "program": "The DFT code and UppASD 6.0.2"}, "notes": ["These values belong to the calculated collinear order, which may well not be the real one, and another order would have others.", "The spins are turned slightly, with all the electrons free to relax, and the energy is mapped on E = −Σ J e·e over pairs of unit vectors, so a positive J favours parallel spins.", "The Curie–Weiss temperature is much rougher than an ordering temperature, and can have the wrong sign where couplings compete.", "A coupling's neighbours are the number of such pairs that an atom of its first site has, on average.", "An element's sites are numbered as they come in the structure.", "The values leave out spin–orbit coupling.", "The remaining notes are on the crystal's structure and ground state.", "Without a U, r²SCAN+rVV10 can turn an insulating oxide or halide with moments into a metal.", "The magnetic orders were compared without spin–orbit coupling, which is strong on Ir, and can change which is lowest.", "r²SCAN+rVV10 can give a metal moments that are too large, or that the real one lacks, and can choose the wrong order."], "caution": "Some of these results are doubtful; see the notes after them.", "structure": {"cell": {"a": 11.994, "b": 7.311, "c": 7.542, "beta": 127.75}, "sites": [["K", "4i", 0.2482, 0, 0.7338], ["Ir", "2a", 0, 0, 0], ["Br", "4i", 0.2565, 0, 0.3007], ["Br", "8j", 0.0285, 0.2389, 0.7962]], "relaxed_in": "r²SCAN+rVV10", "starting_structure": "a calculated one from the Open Quantum Materials Database"}, "values": {"curie_temperature_K": 91, "mean_field_temperature_K": 128, "curie_weiss_temperature_K": 128, "model_keeps_the_order": true, "magnon_bandwidth_meV": 167, "spin_wave_stiffness_meV_Å2": 411, "exchange_stiffness_pJ_per_m": 0.63, "mean_spins_with_what_they_induce_μB": {"Ir": 1.0}, "chief_couplings": [{"pair": "Ir–Ir", "distance_Å": 7.02, "neighbours": 4, "J_meV": 4.61}, {"pair": "Ir–Ir", "distance_Å": 7.13, "neighbours": 4, "J_meV": 5.71}, {"pair": "Ir–Ir", "distance_Å": 7.54, "neighbours": 2, "J_meV": -0.53}, {"pair": "Ir–Ir", "distance_Å": 9.49, "neighbours": 2, "J_meV": -1.1}, {"pair": "Ir–Ir", "distance_Å": 10.5, "neighbours": 4, "J_meV": -0.51}, {"pair": "Ir–Ir", "distance_Å": 11.98, "neighbours": 4, "J_meV": -0.42}, {"pair": "Ir–Ir", "distance_Å": 12.24, "neighbours": 2, "J_meV": -0.49}]}, "ground_state": {"method": "r²SCAN+rVV10", "program": "dft", "energy_above_hull_meV_per_atom": 6, "magnetic_order": "ferromagnetic"}, "notes_on_the_results": {"notes": ["An oxide or a halide without a gap is often a false metal, whose couplings can be far from the real crystal's.", "In this calculation it is a metal. The moment on Br1 (0.10 μB) counts as induced, and not as a spin. Induced moments are by Hirshfeld's partitioning.", "All of one atom's couplings add up to: Ir +33.2 meV. The model fades them out between 12 and 24 Å, and each sum is of the faded ones, though the chief couplings are given whole.", "In the model this order is stable against every small turn, so no spiral, canting or other order lies lower.", "Moments this small change their size as they turn, which the model leaves out, so the temperatures may be wrong by a factor of two or more.", "The magnons are from linear spin-wave theory without anisotropy. Their stiffness is the geometric mean of three principal values that run from 360 to 520 meV Å². The higher magnons would be broadened by the electrons' spin flips. The model holds these small moments at a fixed size, so its magnons may be far off.", "The response is on a k-mesh of 343 points, with a smearing of 0.1 eV.", "A metal's distant couplings converge slowly. In our test on 142 metals of up to 16 atoms, by the force theorem, a k-mesh 1.5 times as fine, with the couplings faded out by 36 Å, changed the mean-field temperature by a median 1%. It changed those stiffnesses and magnon speeds that we would give as values by a median 3%, and one in ten by over 14%, and it reversed the order's stability against small turns in 9 of the metals.", "The remaining notes are on the crystal's structure and ground state.", "The gap with spin–orbit coupling isn't given, since it didn't pass our checks.", "The crystal lies 6 meV per atom above another structure of this formula, one built by analogy with a form of K₂SnBr₆, in space group P4/mnc."]}, "run_times": {"this_property": ["r²SCAN single point (9 atoms, 4×4×4 k-mesh, spin-polarised, light settings): 15 s on 4 vCPUs (Intel Xeon).", "r²SCAN single point with exchange couplings (9 atoms, 7×7×7 k-mesh, spin-polarised): 8.1 min on 8 vCPUs (Intel Xeon).", "UppASD, classical Heisenberg Monte Carlo temperature scan with the model's ground state and spin waves (1 spin and 111 couplings per cell, supercells of some thousands of spins): 2.0 min on 2 vCPUs (Intel Xeon).", "Together these used 70 vCPU-minutes."]}}